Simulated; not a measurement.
{"formula": "Ni12SiSb3", "space_group": "P4/mmm", "property": "Mössbauer parameters", "of": {"nucleus": "121Sb"}, "method": {"name": "r²SCAN", "program": "dft", "known_error": "In our tests its isomer shifts missed 16 measured ones by 0.5 mm/s on average, and its quadrupole couplings missed 83 measured ones of various elements, three of them Sb's, by 10% in the median."}, "notes": ["The parameters are for atoms at rest. Velocities are for the γ ray of 37.13 keV. The coupling is eQVzz, for the ground level's tabulated quadrupole moment Q of −543 mb (Stone, IAEA, INDC(NDS)-0833, 2021). A site's number counts its element's sites in the structure's order.", "The isomer shift is against InSb, from the density at the nucleus by a straight line that is fitted to the measured shifts of 16 sites. In our tests that line put InSb itself at +0.47 mm/s, and not at zero. How well it ranks similar crystals hasn't been tested.", "Spin–orbit coupling is left out, which can move the gradients at and beside Sb. In our tests it moved some heavy elements' by next to nothing, and Bi's in Bi₂Se₃ by over half."], "caution": "Some of these results are doubtful; see the notes after them.", "values": {"sites": {"Sb1": {"isomer_shift_mm_per_s": 3.14, "quadrupole_coupling_mm_per_s": -0.16, "Vzz_1e21_V_per_m2": 0.37, "asymmetry": 0, "Vzz_axis": "along c"}, "Sb2": {"isomer_shift_mm_per_s": 2.93, "quadrupole_coupling_mm_per_s": -1.14, "Vzz_1e21_V_per_m2": 2.59, "asymmetry": 0, "Vzz_axis": "along c"}}, "mean_isomer_shift_mm_per_s": 3.0}, "structure": {"cell": {"a": 3.646, "c": 14.479}, "sites": [["Ni", "1a", 0, 0, 0], ["Ni", "1b", 0, 0, 0.5], ["Ni", "2g", 0, 0, 0.2421], ["Ni", "4i", 0, 0.5, 0.1117], ["Ni", "4i", 0, 0.5, 0.3712], ["Si", "1c", 0.5, 0.5, 0], ["Sb", "1d", 0.5, 0.5, 0.5], ["Sb", "2h", 0.5, 0.5, 0.2417]], "relaxed_in": "r²SCAN", "starting_structure": "a calculated one from the Alexandria database"}, "ground_state": {"method": "r²SCAN", "program": "dft", "energy_above_hull_meV_per_atom": 41, "magnetic_order": "none"}, "notes_on_the_results": {"notes": ["At Sb1, a coarser mesh of k-points changes the quadrupole coupling by 0.01 mm/s.", "By Löwdin's projections, Sb1's valence shell holds 1.60 s and 3.61 p electrons, of which the p orbital along the axis of Vzz holds 1.21 electrons, and the two across it 1.20 each on average; Sb2's valence shell holds 1.61 s and 3.59 p electrons, of which the p orbital along the axis of Vzz holds 1.18 electrons, and the two across it 1.20 each on average. These counts move charge from anions to cations, so they compare only between sites with like neighbours, and to about 0.03 electron. In our tests an imbalance of under 0.2 electron followed the gradient poorly. In a few test crystals an s electron was worth about −19 mm/s of shift, and a p electron +1."]}, "run_times": {"this_property": ["r²SCAN single point with electric field gradients (16 atoms, 972 k-points): 35 s on 16 vCPUs (Intel Xeon).", "r²SCAN single point with electric field gradients (16 atoms, 484 k-points): 78 s on 4 vCPUs (Intel Xeon).", "r²SCAN single point (16 atoms, 1,176 k-points): 40 s on 16 vCPUs (AMD EPYC).", "Together these used 25 vCPU-minutes."]}}